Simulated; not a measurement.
{"title": "Co-reactant's ligand exchange, on α-cristobalite SiO₂(101) with 4.9 single silanols per nm²: first HfI₄ binds at O–H and loses I as HI; and in this step H₂O replaces the grafted group's I with OH, releasing HI", "sort": "co-reactant's ligand exchange", "process": "Steps of this sort occur in a co-reactant's half-cycle of atomic layer deposition. These molecules and this surface are one of many combinations that were calculated for comparison, and need not be a working process.", "equation": "O–HfI₃* + H₂O → O–HfI₂(OH)* + HI", "notation": "A star marks what is bound to the surface. The atoms before a grafted atom count the surface's hydrogens that its ligands have taken, and it may be bonded to more.", "surface": "α-cristobalite SiO₂(101) with 4.9 single silanols per nm², carrying the product of O–H* + HfI₄ → O–HfI₃* + HI. Its Hf atom is bonded to one O and one OH of the face's own", "molecules": ["HfI₄, hafnium tetraiodide", "H₂O, water", "HI, hydrogen iodide"], "series": [{"series": "on several surfaces: first HfI₄ binds at X–H and loses I as HI; and in this step H₂O replaces the grafted group's I with OH, releasing HI", "what_changes": "the surface", "here": "α-cristobalite SiO₂(101) with 4.9 single silanols per nm²"}, {"series": "on α-cristobalite SiO₂(101) with 4.9 single silanols per nm²: first MI₄ binds at O–H and loses I as HI; and in this step H₂O replaces the grafted group's I with OH, releasing HI", "what_changes": "the central atom M", "here": "Hf"}, {"series": "on α-cristobalite SiO₂(101) with 4.9 single silanols per nm²: first HfL₄ binds at O–H and loses L as HL; and in this step H₂O replaces the grafted group's L with OH, releasing HL", "what_changes": "the ligand L", "here": "I"}, {"series": "on α-cristobalite SiO₂(101) with 4.9 single silanols per nm²: first HfI₄ binds at O–H and loses I as HI; and in this step HY replaces the grafted group's I with Y, releasing HI", "what_changes": "the molecule HY", "here": "H₂O"}, {"series": "on α-cristobalite SiO₂(101) with 4.9 single silanols per nm²: first HfI₄ binds at O–H and loses I as HI; and in this step H₂O replaces the grafted group's I with OH, releasing HI, with or without a helper, whose own adsorption counts in energies from the gas", "what_changes": "the helping molecule", "here": "none"}], "method": {"slab": "The slab was cut from the bulk crystal, with two sheets of tetrahedra. Its lowest layers are held at the bulk's places, and their cut bonds are capped with H. Its top was annealed with the learned potential PET-MAD-S 1.6, and r²SCAN+rVV10 then chose among several forms. The cell has r²SCAN+rVV10's own lattice constants. For this record DFT relaxed all but the 40 held atoms of the slab's 115 (HfSi₃₂H₁₅O₆₄I₃), in a periodic cell of 12.86 by 12.86 Å at 99° (1.63 nm²) that is 27.5 Å high.", "dft": "Plane-wave PAW DFT in our DFT code, with a cutoff of 540 eV (around which the plane waves fade out), the Γ point alone, Gaussian smearing of 0.01 eV and a dipole correction. Each gas is one molecule in a box, at the same cutoff. Structures were converged on r²SCAN+rVV10's own forces, to 0.03 eV/Å unless a doubt says otherwise, by our optimiser, in which a learned potential only chooses the next point. Each energy is then a single point with a search for lower electronic states, magnetic ones included. The values in HSE06-D3(BJ), rev-vdW-DF2, RPBE and ωB97M-V are such single points on r²SCAN+rVV10's structures, and not those methods' own minima or saddles. RPBE has no dispersion term, so can put a state that dispersion binds, as it does a large adsorbed molecule, far too high. The values on a finer k-mesh are single points on the same structures. VASP 6.6.1 repeated r²SCAN+rVV10's single points, with its own PAW datasets and a cutoff of 600 eV.", "search": "Paths were searched with the potential PET-MAD (PET-MAD-S 1.6, learned from r²SCAN without spin), with D3(BJ) added. From 8 choices of reacting atoms it relaxed 198 poses with the bonds half made, tried to climb from 38 of them to saddles, and drove the bonds from 20 other starts, and found 15 paths, repeats included. The choices were of these sorts: at the grafted Hf, with the molecule's hydrogen going straight to the I; at the grafted Hf, with the molecule's proton passed on by an OH bonded to one Si; at the grafted Hf, with the molecule's proton passed on by an OH bonded to one Hf and one Si. A second learned potential made 154 further searches for saddles and relaxed 200 poses of the adsorbed gas. 7 of the lowest paths were then tried in DFT. The record gives one that runs downhill from the gas if there is one, and otherwise the lowest, preferring those without side reactions. Each saddle has a negative curvature in DFT, and was followed down on both sides. A lower path, or another reaction altogether, may exist. Any barrier between the gas and the path's start wasn't searched for in DFT.", "zero_point_terms": "They are harmonic, from the vibrations of 10 atoms at and around the reacting bonds, with all the others held. Each is for r²SCAN+rVV10's own states, and needn't suit a method whose value is between others.", "warnings": "The optimiser's points go through the program's interface for dynamics, which can warn of a trajectory's energy whenever the search jumps to an unrelated structure. A real change of electronic state at a given structure shows against its single point, and is then listed as a doubt."}, "known_errors": ["This sort of step missed our check against measurements. Against 4 measured apparent activation energies, of silanes with silica's OH and of water with Al–CH₃, with zero-point terms added, r²SCAN+rVV10 was off by 0.27 eV on average (31% of their mean size), and too low in 2. On the same structures the error was 0.26 eV (30%) in HSE06-D3(BJ), 0.28 eV (33%) in rev-vdW-DF2, 0.48 eV (56%) in RPBE. Of 5 differences over 0.3 eV between those cases, r²SCAN+rVV10 had the right sign in 3, and was off by 0.45 eV (55%) on average. One reference was measured in supercritical CO₂, and one is our slope through two measured rates. No barrier of a metal precursor, or on a nitride, was checked. As a rough test of energies, one molecule's ligand exchanges in r²SCAN+rVV10 released this share of a whole cycle's measured heat, which includes the film's condensation: 72% for Al₂O₃.", "In 97 random steps of this kind, searched with one potential, a second search with twice the tries found a path more than 0.1 eV lower, or one with no barrier, in 16, where barriers averaged 0.9 eV. Three slower ones hadn't ended, and neither search can find a mechanism that wasn't among its routes.", "On our structures, mostly of non-metals, VASP's single points repeated 133 of r²SCAN+rVV10's barriers to 0.008 eV on average (1% of their mean size), and 159 reaction energies to 0.012 eV (1%). A finer k-mesh moved such values by under 0.01 eV on average (under 1%), and by 0.17 eV at most.", "Energies are electronic ones, extrapolated to no smearing, with no zero-point, thermal or entropy terms and no spin–orbit coupling. They hold for this slab and coverage, and the slab's size wasn't varied for this case."], "reacting_bonds": {"site_and_mechanism": "at the grafted Hf, with the molecule's hydrogen going straight to the I", "bonds_to_form": ["H117–I113", "Hf112–O116"], "bonds_to_break": ["O116–H117"], "bonds_free_to_break_or_stay": ["Hf112–I113"]}, "outcome": "Two saddles were found on the path. The path's largest rise is from the adsorbed complex to the products apart.", "values": [{"quantity": "barrier", "definition": "The energy of saddle 2 less that of the adsorbed complex. It's the path's largest rise from a minimum to a later saddle. The path itself starts 0.30 eV above the latter, and no barrier between those two was calculated. In rev-vdW-DF2 and RPBE, another of the path's saddles or minima gives a larger value, which is the one given.", "eV": {"r²SCAN+rVV10": 1.06, "HSE06-D3(BJ)": 1.13, "rev-vdW-DF2": 0.97, "RPBE": 1.1, "ωB97M-V": 1.17, "r²SCAN+rVV10 on a finer k-mesh": 1.06, "r²SCAN+rVV10 in VASP": 1.04}, "agreement": "The slab's 4 methods with dispersion span 0.20 eV, or 19% of r²SCAN+rVV10's value.", "zero_point_term_to_add_eV": {"r²SCAN+rVV10": -0.2}}, {"quantity": "saddle's energy from the gas", "definition": "The energy of saddle 2 less that of the reactants apart. It's negative where the saddle lies below the gas's level. In rev-vdW-DF2 and RPBE, another of the path's saddles or minima gives a larger value, which is the one given.", "eV": {"r²SCAN+rVV10": -0.1, "HSE06-D3(BJ)": -0.02, "rev-vdW-DF2": -0.06, "RPBE": 0.32, "ωB97M-V": 0.06, "r²SCAN+rVV10 on a finer k-mesh": -0.1, "r²SCAN+rVV10 in VASP": -0.12}, "agreement": "The slab's 4 methods with dispersion disagree on the sign, and span 0.16 eV. RPBE, without dispersion, has the opposite sign to r²SCAN+rVV10.", "zero_point_term_to_add_eV": {"r²SCAN+rVV10": -0.09}}, {"quantity": "reverse barrier, out of an earlier well", "definition": "The energy of saddle 1 less that of intermediate 2. It's the largest such rise on the way back from the path's end. In rev-vdW-DF2 and RPBE, another of the path's saddles or minima gives a larger value, which is the one given. Intermediate 2 comes before the step's own change is complete, and from the path's end back to it the largest rise is only 0.23 eV in r²SCAN+rVV10.", "eV": {"r²SCAN+rVV10": 0.34, "HSE06-D3(BJ)": 0.31, "rev-vdW-DF2": 0.25, "RPBE": 0.29, "ωB97M-V": 0.43, "r²SCAN+rVV10 on a finer k-mesh": 0.34, "r²SCAN+rVV10 in VASP": 0.34}, "agreement": "The slab's 4 methods with dispersion span 0.18 eV, or 53% of r²SCAN+rVV10's value.", "zero_point_term_to_add_eV": {"r²SCAN+rVV10": 0.01}}, {"quantity": "largest rise", "definition": "Each method's own largest rise from one state to a later one, between the reactants and the products, among the states that it calculated. In r²SCAN+rVV10 it's from the adsorbed complex to the products apart.", "eV": {"r²SCAN+rVV10": 1.22, "HSE06-D3(BJ)": 1.39, "rev-vdW-DF2": 1.07, "RPBE": 1.1, "ωB97M-V": 1.19, "r²SCAN+rVV10 on a finer k-mesh": 1.22, "r²SCAN+rVV10 in VASP": 1.19}, "agreement": "The slab's 4 methods with dispersion span 0.32 eV, or 26% of r²SCAN+rVV10's value.", "zero_point_term_to_add_eV": {"r²SCAN+rVV10": -0.2}}, {"quantity": "adsorption energy", "definition": "The energy of the adsorbed complex less that of the reactants apart. It's negative where the gas binds. The value includes a change of the surface's own, in which O105–Hf112 parted. Only places near the reacting sites were searched.", "eV": {"r²SCAN+rVV10": -1.16, "HSE06-D3(BJ)": -1.16, "rev-vdW-DF2": -1.04, "RPBE": -0.78, "ωB97M-V": -1.12, "r²SCAN+rVV10 on a finer k-mesh": -1.16, "r²SCAN+rVV10 in VASP": -1.17}, "agreement": "The slab's 4 methods with dispersion agree on the sign, and span 0.12 eV, or 10% of r²SCAN+rVV10's value. RPBE, without dispersion, has the same sign as r²SCAN+rVV10.", "zero_point_term_to_add_eV": {"r²SCAN+rVV10": 0.11}}, {"quantity": "reaction energy", "definition": "The energy of the products apart less that of the reactants apart. It's negative where the step releases energy. The surface after was relaxed from this path's end, and may not be in its lowest form.", "eV": {"r²SCAN+rVV10": 0.06, "HSE06-D3(BJ)": 0.24, "rev-vdW-DF2": 0.03, "RPBE": -0.04, "ωB97M-V": 0.07, "r²SCAN+rVV10 on a finer k-mesh": 0.06, "r²SCAN+rVV10 in VASP": 0.03}, "agreement": "The slab's 4 methods with dispersion agree on the sign, and span 0.21 eV. RPBE, without dispersion, has the opposite sign to r²SCAN+rVV10.", "zero_point_term_to_add_eV": {"r²SCAN+rVV10": -0.08}}, {"quantity": "reaction energy before anything leaves", "definition": "The energy of the path's end less that of the reactants apart.", "eV": {"r²SCAN+rVV10": -0.33, "HSE06-D3(BJ)": -0.24, "rev-vdW-DF2": -0.31, "RPBE": 0.03, "ωB97M-V": -0.32, "r²SCAN+rVV10 on a finer k-mesh": -0.33, "r²SCAN+rVV10 in VASP": -0.36}, "agreement": "The slab's 4 methods with dispersion agree on the sign, and span 0.09 eV, or 27% of r²SCAN+rVV10's value.", "zero_point_term_to_add_eV": {"r²SCAN+rVV10": -0.05}}, {"quantity": "desorption energy of what leaves", "definition": "The energy of the products apart less that of the path's end. It includes the surface's relaxation afterwards, and no barrier to it was searched for.", "eV": {"r²SCAN+rVV10": 0.39, "HSE06-D3(BJ)": 0.47, "rev-vdW-DF2": 0.34, "RPBE": -0.07, "ωB97M-V": 0.39, "r²SCAN+rVV10 on a finer k-mesh": 0.39, "r²SCAN+rVV10 in VASP": 0.39}, "agreement": "The slab's 4 methods with dispersion agree on the sign, and span 0.13 eV, or 33% of r²SCAN+rVV10's value. RPBE, without dispersion, has the opposite sign to r²SCAN+rVV10.", "zero_point_term_to_add_eV": {"r²SCAN+rVV10": -0.03}}], "rate_constants": {"about": "log₁₀ of rates in s⁻¹ over one saddle at one site, by harmonic transition-state theory. Each takes its method's energies, and r²SCAN+rVV10's quantum vibrations of the atoms that the zero-point terms cover, with those under 50 cm⁻¹ raised to that. The spread is that of the methods with dispersion. It isn't the whole error, since tunnelling, other paths, anharmonic motion and the other atoms' entropy are left out. None is given where a barrier is too low for the theory, or from a molecule that the method binds by under 3kT. They haven't been checked against measurements, and aren't rates of growth or etching.", "tables": [{"of": "From the gas over saddle 2. It's for a free site and an ideal gas at 1 Torr, and holds while adsorbed molecules mostly desorb again. None is given where they would mostly fill the site. In RPBE another saddle or minimum gives a larger rise, so there the step is probably slower. The products lie above this saddle, so the whole step can be far slower.", "rates": [{"celsius": 200, "log10_per_second": {"r²SCAN+rVV10": null, "HSE06-D3(BJ)": null, "rev-vdW-DF2": 4.3, "RPBE": 1.4, "ωB97M-V": null}}, {"celsius": 300, "log10_per_second": {"r²SCAN+rVV10": 4.2, "HSE06-D3(BJ)": 3.5, "rev-vdW-DF2": 4.0, "RPBE": 1.6, "ωB97M-V": 2.8}, "spread_in_decades": 1.4}, {"celsius": 400, "log10_per_second": {"r²SCAN+rVV10": 4.0, "HSE06-D3(BJ)": 3.4, "rev-vdW-DF2": 3.8, "RPBE": 1.8, "ωB97M-V": 2.8}, "spread_in_decades": 1.2}]}, {"of": "From the adsorbed complex over saddle 2. The molecule can desorb instead, so this doesn't rank gases by how readily they react. In RPBE another saddle or minimum gives a larger rise, so there the step is probably slower. The products lie above this saddle, so the whole step can be far slower.", "rates": [{"celsius": 100, "log10_per_second": {"r²SCAN+rVV10": 1.3, "HSE06-D3(BJ)": 0.2, "rev-vdW-DF2": 2.6, "RPBE": 2.3, "ωB97M-V": -0.3}, "spread_in_decades": 2.9}, {"celsius": 200, "log10_per_second": {"r²SCAN+rVV10": 3.8, "HSE06-D3(BJ)": 3.0, "rev-vdW-DF2": 4.8, "RPBE": 4.6, "ωB97M-V": 2.6}, "spread_in_decades": 2.2}, {"celsius": 300, "log10_per_second": {"r²SCAN+rVV10": 5.4, "HSE06-D3(BJ)": 4.8, "rev-vdW-DF2": 6.3, "RPBE": 6.1, "ωB97M-V": 4.4}, "spread_in_decades": 1.9}, {"celsius": 400, "log10_per_second": {"r²SCAN+rVV10": 6.6, "HSE06-D3(BJ)": 6.0, "rev-vdW-DF2": 7.4, "RPBE": 7.2, "ωB97M-V": 5.7}, "spread_in_decades": 1.7}]}, {"of": "Backwards from intermediate 2 over saddle 1. In RPBE another saddle or minimum gives a larger rise, so there the step is probably slower.", "rates": [{"celsius": 100, "log10_per_second": {"r²SCAN+rVV10": 7.4, "HSE06-D3(BJ)": 7.8, "rev-vdW-DF2": 8.9, "RPBE": null, "ωB97M-V": 6.3}, "spread_in_decades": 2.6}, {"celsius": 200, "log10_per_second": {"r²SCAN+rVV10": 8.4, "HSE06-D3(BJ)": 8.7, "rev-vdW-DF2": 9.6, "RPBE": null, "ωB97M-V": 7.5}, "spread_in_decades": 2.1}, {"celsius": 300, "log10_per_second": {"r²SCAN+rVV10": 9.0, "HSE06-D3(BJ)": 9.3, "rev-vdW-DF2": 10.0, "RPBE": null, "ωB97M-V": 8.3}, "spread_in_decades": 1.7}, {"celsius": 400, "log10_per_second": {"r²SCAN+rVV10": 9.5, "HSE06-D3(BJ)": 9.7, "rev-vdW-DF2": 10.3, "RPBE": null, "ωB97M-V": 8.8}, "spread_in_decades": 1.5}]}]}, "notes": ["Where two minima follow each other on the path, the saddle between them wasn't located. They can differ in conformation or in bonding.", "A separate search over sites and conformers found no product of this equation alone that lies more than 0.05 eV below this path's."], "states": {"about": "All of these are r²SCAN+rVV10's, unless a key names another method. An atom's number is its place in the cell, and a bonded neighbour is any atom within about 1.3 times the sum of the covalent radii, which at a saddle can be a mere contact. Energies count from the surface before the step, with any arriving gas far away. An imaginary wavenumber is from DFT's curvature along a direction that the optimiser's model gave, so its size is a lower limit. Stiff vibrations are the harmonic ones above 1300 cm⁻¹, of the atoms around the reacting bonds alone. A slab's gap and edges are those of the whole thin slab at its k-points, surface states and underside included, so they aren't the material's own. Where a molecule has no bound empty level, its LUMO is a state of its box. The dipole is the whole cell's, and is positive where its positive end is on top.", "in_order": [{"state": "the surface before the step", "is": "a minimum", "lengths_Å": {"Hf112–I113": 2.73}, "stiff_vibrations_per_cm": [3524], "bonded_neighbours_Å": {"Hf112": "O98 1.91, O105 2.35, I115 2.71, I113 2.73, I114 2.77", "I113": "Hf112 2.73"}, "bader_charges_e": {"Hf112": 2.32, "I113": -0.54}, "gap_eV": {"r²SCAN+rVV10": 3.45, "HSE06-D3(BJ)": 4.15}, "band_edges_from_the_vacuum_eV": {"r²SCAN+rVV10": {"highest_filled": -6.84, "lowest_empty": -3.39}, "HSE06-D3(BJ)": {"highest_filled": -7.24, "lowest_empty": -3.09}}, "dipole_e_Å": -0.42}, {"state": "the arriving gas", "is": "a molecule of H₂O", "lengths_Å": {"O116–H117": 0.96}, "stiff_vibrations_per_cm": [1642, 3811, 3913], "bonded_neighbours_Å": {"O116": "H117 0.96, H118 0.96", "H117": "O116 0.96"}, "bader_charges_e": {"O116": -1.13, "H117": 0.57}, "homo_lumo_gap_eV": {"r²SCAN+rVV10": 7.22, "HSE06-D3(BJ)": 7.97}}, {"state": "the adsorbed complex", "is": "a minimum off the path, the lowest that was found with the gas whole, which may lie at another site", "energy_eV": -1.16, "lengths_Å": {"O116–H117": 0.99, "O116–Hf112": 2.21, "H117–O105": 1.75}, "stiff_vibrations_per_cm": [1665, 3302, 3399, 3787], "bonded_neighbours_Å": {"O105": "H102 0.96, Si81 1.64", "Hf112": "O98 1.90, O116 2.21, I115 2.73, I114 2.75, I113 2.80", "O116": "H118 0.98, H117 0.99, Hf112 2.21", "H117": "O116 0.99"}, "bader_charges_e": {"O105": -1.46, "Hf112": 2.35, "O116": -1.28, "H117": 0.66, "sum over the atoms from the gas": 0.03}, "gap_eV": {"r²SCAN+rVV10": 3.55, "HSE06-D3(BJ)": 4.24}, "dipole_e_Å": -0.24, "other_bonds_since_the_reactants": "O105–Hf112 parted"}, {"state": "the path's start", "is": "a minimum", "energy_eV": -0.87, "lengths_Å": {"H117–I113": 2.89, "Hf112–O116": 2.29, "O116–H117": 0.97, "Hf112–I113": 2.83}}, {"state": "saddle 1", "is": "a saddle", "energy_eV": -0.13, "lengths_Å": {"H117–I113": 2.15, "Hf112–O116": 2.13, "O116–H117": 1.05, "Hf112–I113": 4.17}, "angles_deg": {"O116–H117–I113": 160, "Hf112–I113–H117": 35, "H117–O116–Hf112": 113, "I113–Hf112–O116": 48}, "imaginary_wavenumber_per_cm": 30, "stiff_vibrations_per_cm": [1527, 2316, 3271, 3766], "bonded_neighbours_Å": {"Hf112": "O98 1.91, O116 2.13, O105 2.29, I115 2.69, I114 2.73", "I113": "none", "O116": "H118 0.97, H117 1.05, Hf112 2.13", "H117": "O116 1.05"}, "bader_charges_e": {"Hf112": 2.44, "I113": -0.65, "O116": -1.25, "H117": 0.57}, "gap_eV": {"r²SCAN+rVV10": 2.73, "HSE06-D3(BJ)": 3.43}, "dipole_e_Å": -0.27}, {"state": "intermediate 1", "is": "a minimum", "energy_eV": -0.15, "lengths_Å": {"H117–I113": 2.1, "Hf112–O116": 2.09, "O116–H117": 1.08, "Hf112–I113": 4.69}}, {"state": "intermediate 2", "is": "a minimum", "energy_eV": -0.47, "lengths_Å": {"H117–I113": 2.14, "Hf112–O116": 2.12, "O116–H117": 1.05, "Hf112–I113": 4.74}, "stiff_vibrations_per_cm": [1545, 2215, 3696, 3757], "bonded_neighbours_Å": {"Hf112": "O98 1.94, O116 2.12, O106 2.31, O105 2.38, O78 2.71, I114 2.78, I115 2.83", "I113": "none", "O116": "H118 0.97, H117 1.05, Hf112 2.12", "H117": "O116 1.05"}, "bader_charges_e": {"Hf112": 2.54, "I113": -0.66, "O116": -1.24, "H117": 0.56}, "gap_eV": {"r²SCAN+rVV10": 3.09, "HSE06-D3(BJ)": 3.82}, "dipole_e_Å": -0.49, "other_bonds_since_the_reactants": "O78–Hf112 and O106–Hf112 formed"}, {"state": "saddle 2", "is": "a saddle", "energy_eV": -0.1, "lengths_Å": {"H117–I113": 1.78, "Hf112–O116": 2.01, "O116–H117": 1.39, "Hf112–I113": 4.8}, "angles_deg": {"O116–H117–I113": 171, "Hf112–I113–H117": 13, "H117–O116–Hf112": 130, "I113–Hf112–O116": 28}, "imaginary_wavenumber_per_cm": 226, "stiff_vibrations_per_cm": [3520, 3793], "bonded_neighbours_Å": {"Hf112": "O98 1.91, O116 2.01, O105 2.32, I115 2.72, I114 2.78", "I113": "H117 1.78", "O116": "H118 0.97, Hf112 2.01", "H117": "I113 1.78"}, "bader_charges_e": {"Hf112": 2.47, "I113": -0.35, "O116": -1.21, "H117": 0.29}, "gap_eV": {"r²SCAN+rVV10": 3.77, "HSE06-D3(BJ)": 4.51}, "dipole_e_Å": -0.14}, {"state": "the path's end", "is": "a minimum", "energy_eV": -0.33, "lengths_Å": {"H117–I113": 1.62, "Hf112–O116": 1.96, "O116–H117": 4.33, "Hf112–I113": 5.46}, "stiff_vibrations_per_cm": [2218, 3546, 3776], "bonded_neighbours_Å": {"Hf112": "O98 1.92, O116 1.96, O105 2.33, I115 2.72, I114 2.79", "I113": "H117 1.62", "O116": "H118 0.96, Hf112 1.96", "H117": "I113 1.62"}, "bader_charges_e": {"Hf112": 2.47, "I113": 0.02, "O116": -1.26, "H117": 0.01}, "gap_eV": {"r²SCAN+rVV10": 3.96, "HSE06-D3(BJ)": 4.69}, "dipole_e_Å": -0.37}, {"state": "the surface after the step", "is": "a minimum", "lengths_Å": {"Hf112–O116": 1.97}, "stiff_vibrations_per_cm": [3547, 3837], "bonded_neighbours_Å": {"Hf112": "O98 1.92, O116 1.97, O105 2.31, I115 2.72, I114 2.79", "O116": "H118 0.96, Hf112 1.97"}, "bader_charges_e": {"Hf112": 2.47, "O116": -1.25}, "gap_eV": {"r²SCAN+rVV10": 3.9, "HSE06-D3(BJ)": 4.63}, "band_edges_from_the_vacuum_eV": {"r²SCAN+rVV10": {"highest_filled": -6.77, "lowest_empty": -2.88}, "HSE06-D3(BJ)": {"highest_filled": -7.18, "lowest_empty": -2.55}}, "dipole_e_Å": -0.27}, {"state": "the leaving gas", "is": "a molecule of HI", "lengths_Å": {"H117–I113": 1.61}, "stiff_vibrations_per_cm": [2319], "bonded_neighbours_Å": {"I113": "H117 1.61", "H117": "I113 1.61"}, "bader_charges_e": {"I113": 0.06, "H117": -0.06}, "homo_lumo_gap_eV": {"r²SCAN+rVV10": 5.62, "HSE06-D3(BJ)": 6.2}}]}, "structures": {"about": "Positions in Å of the reacting groups and the atoms that hold them, with the vacuum along +z. The slab is periodic in its plane, so two bonded atoms may be printed a cell apart. The minima and saddles are r²SCAN+rVV10's.", "the path's start": "O98 1.68 11.28 13.81; O105 4.65 11.28 14.07; Hf112 2.75 11.48 15.40; I113 2.65 8.71 15.99; I114 3.88 14.09 15.66; I115 0.70 12.12 17.09; O116 4.34 11.20 17.03; H117 4.27 10.45 17.63; H118 4.65 11.99 17.50", "saddle 1": "O98 1.74 11.17 13.84; O105 4.70 11.23 14.03; Hf112 2.85 11.42 15.37; I113 2.65 7.28 15.90; I114 3.81 13.92 15.89; I115 0.97 11.22 17.27; O116 4.12 10.04 16.39; H117 3.70 9.08 16.46; H118 5.07 9.95 16.24", "saddle 2": "O98 1.68 11.20 13.80; O105 4.66 11.34 14.09; Hf112 2.73 11.65 15.33; I113 2.79 6.91 16.03; I114 3.99 14.07 15.89; I115 0.71 11.96 17.11; O116 3.46 9.99 16.19; H117 3.06 8.66 16.06; H118 3.72 10.00 17.12", "the path's end": "O98 1.62 11.23 13.80; O105 4.69 11.31 14.08; Hf112 2.74 11.23 15.36; I113 2.92 5.80 15.84; I114 3.67 13.74 16.16; I115 0.83 10.92 17.27; O116 3.56 9.48 15.63; H117 1.41 5.73 15.24; H118 3.19 8.81 16.23"}, "run_times": ["search for the lowest product with the learned potential PET-MAD and D3(BJ), 2 runs (117 to 118 atoms): 421 to 705 s each on 16 vCPUs (AMD EPYC, Intel Xeon).", "first guesses at the step's saddles with the learned potential PET-MAD and D3(BJ), 2 runs (117 to 118 atoms): 248 to 521 s each on 16 vCPUs (AMD EPYC, Intel Xeon).", "relaxations with a learned potential, and not DFT, 3 runs (115 to 118 atoms): 28 to 53 s each on one shared H100.", "checks of the proposed structures with the learned potential PET-MAD and D3(BJ), 3 runs (117 to 118 atoms): 26 to 3,032 s each on 8 vCPUs (AMD EPYC, Intel Xeon).", "r²SCAN+rVV10 relaxation in our DFT code, with the learned potential PET-MAD choosing the steps, 15 runs (112 to 118 atoms): 25 to 141 s each on 16 vCPUs (AMD EPYC, Intel Xeon).", "r²SCAN+rVV10 single point in our DFT code, with a search for lower electronic states, 23 runs (112 to 118 atoms): 40 to 294 s each on 16 vCPUs (AMD EPYC, Intel Xeon).", "r²SCAN+rVV10 relaxation of a molecule in our DFT code, with the learned potential PET-MAD choosing the steps, 3 runs (2 to 5 atoms): 12 to 38 s each on 8 vCPUs (AMD EPYC, Intel Xeon).", "r²SCAN+rVV10 single point of a molecule in our DFT code, with a search for lower electronic states, 5 runs (2 to 5 atoms): 15 to 40 s each on 8 vCPUs (AMD EPYC, Intel Xeon).", "search for the step's paths with the learned potential PET-MAD and D3(BJ) (118 atoms): 8,374 s on 16 vCPUs (AMD EPYC).", "searches for saddles and their ends with a learned potential, and not DFT, 3 runs (118 atoms): 36 to 362 s each on one shared H100.", "r²SCAN+rVV10 search for saddles and their ends in our DFT code, with the learned potential PET-MAD choosing the steps (118 atoms): 2,717 s on 16 vCPUs (AMD EPYC).", "rev-vdW-DF2 single point of a molecule in our DFT code, with a search for lower electronic states, 2 runs (2 to 3 atoms): 11 to 14 s each on 8 vCPUs (AMD EPYC).", "RPBE single point of a molecule in our DFT code, with a search for lower electronic states, 2 runs (2 to 3 atoms): 6 to 10 s each on 8 vCPUs (AMD EPYC).", "HSE06-D3(BJ) single point of a molecule in our DFT code, with a search for lower electronic states, 2 runs (2 to 3 atoms): 12 to 32 s each on 8 vCPUs (AMD EPYC, Intel Xeon).", "ωB97M-V single point of a molecule in our DFT code, with a search for lower electronic states, 2 runs (2 to 3 atoms): 34 to 50 s each on 8 vCPUs (AMD EPYC).", "rev-vdW-DF2 single point in our DFT code, with a search for lower electronic states, 2 runs (115 to 118 atoms): 41 to 57 s each on 16 vCPUs (AMD EPYC).", "RPBE single point in our DFT code, with a search for lower electronic states, 2 runs (115 to 118 atoms): 47 to 53 s each on 16 vCPUs (AMD EPYC).", "HSE06-D3(BJ) single point in our DFT code, with a search for lower electronic states, 2 runs (115 to 118 atoms): 14 s each on one H200.", "ωB97M-V single point in our DFT code, with a search for lower electronic states, 2 runs (115 to 118 atoms): 31 to 32 s each on one H200.", "rev-vdW-DF2 single points on 5 structures in our DFT code, with a search for lower electronic states (118 atoms): 391 s on 16 vCPUs (AMD EPYC).", "RPBE single points on 5 structures in our DFT code, with a search for lower electronic states (118 atoms): 209 s on 16 vCPUs (AMD EPYC).", "HSE06-D3(BJ) single points on 5 structures in our DFT code, with a search for lower electronic states (118 atoms): 79 s on one H200.", "ωB97M-V single points on 5 structures in our DFT code, with a search for lower electronic states (118 atoms): 188 s on one H200.", "r²SCAN+rVV10 single points on 5 structures in our DFT code, with a search for lower electronic states (118 atoms): 1,297 s on 16 vCPUs (AMD EPYC).", "r²SCAN+rVV10 force constants by finite differences in our DFT code, 7 runs (115 to 118 atoms): 508 to 968 s each on 16 vCPUs (AMD EPYC, Intel Xeon).", "r²SCAN+rVV10 force constants by finite differences in our DFT code, 2 runs (2 to 3 atoms): 31 to 35 s each on 8 vCPUs (AMD EPYC)."]}